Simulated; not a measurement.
{"formula": "Ba2CoO4", "space_group": "P2_1/c", "property": "electronic permittivity and Born charges", "method": {"name": "HSE06 perturbation theory, with the ions held, on the structure from r²SCAN+U (U = 2.3 eV on Co), in its magnetic order", "program": "dft", "known_error": "In our tests of HSE06 on 15 magnetic insulators, beside four in which it gave no value or didn't finish, the electronic permittivity was typically 6% from the measured one, and no crystal's mean error was much over 10%, except in two compounds of Eu, whose values were 20 and 51% too high."}, "notes": ["The indices and the reflectance, at normal incidence, hold well below the gap and above the vibrations, and the polarisability is by Clausius and Mossotti's relation. A single permittivity is a mean over directions, and the single index and the reflectance follow from the mean electronic permittivity. The principal indices are listed lowest first, and the birefringence is their spread.", "Tensors have x along a and y in the plane of a and b, and a Born tensor is that of the atom at its site's listed position, with a row for each direction of the field. An element's sites are numbered in the structure's order.", "The structure's stability wasn't tested in HSE06.", "The remaining notes are on the crystal's structure and ground state.", "In our tests on oxides, the gap in r²SCAN with a U missed measured ones by 0.5 eV on average, and was about as often too wide as too narrow.", "r²SCAN+U can choose the wrong magnetic order, or give one to a crystal that really has none."], "structure": {"cell": {"a": 5.993, "b": 7.627, "c": 11.764, "beta": 117.89}, "sites": [["Ba", "4e", 0.0395, 0.0039, 0.3085], ["Ba", "4e", 0.3195, 0.1518, 0.0802], ["Co", "4e", 0.3369, 0.7233, 0.0813], ["O", "4e", 0.1382, 0.6729, 0.6379], ["O", "4e", 0.2348, 0.683, 0.4233], ["O", "4e", 0.2964, 0.0076, 0.5754], ["O", "4e", 0.3397, 0.2198, 0.821]], "relaxed_in": "r²SCAN+U (U = 2.3 eV on Co)", "starting_structure": "a calculated one from the Materials Project"}, "values": {"electronic_permittivity": 4.12, "refractive_index": 2.03, "principal_refractive_indices": [1.978, 2.047, 2.063], "birefringence": 0.085, "reflectance_below_the_gap": 0.115, "electronic_polarisability_Å3_per_formula_unit": 14.5, "electronic_permittivity_tensor": [[4.17, 0, 0.08], [0, 4.25, 0], [0.08, 0, 3.94]], "born_charges_e": [{"site": "Ba1", "mean": 2.96, "tensor": [[3.01, 0.18, -0.13], [-0.12, 2.63, -0.04], [0.14, 0.15, 3.24]]}, {"site": "Ba2", "mean": 2.82, "tensor": [[2.67, 0.12, 0.22], [0.1, 3.46, -0.04], [-0.14, 0.09, 2.34]]}, {"site": "Co", "mean": 2.48, "tensor": [[2.62, -0.01, 0.04], [0.03, 2.6, 0.05], [0.14, -0.06, 2.21]]}, {"site": "O1", "mean": -2.11, "tensor": [[-2.78, -0.58, 0.45], [-0.46, -1.93, 0.32], [0.42, 0.16, -1.61]]}, {"site": "O2", "mean": -2.07, "tensor": [[-1.68, 0.17, 0.23], [0.13, -1.8, -0.56], [0.21, -0.43, -2.73]]}, {"site": "O3", "mean": -1.99, "tensor": [[-1.19, 0.19, 0.04], [0.29, -3.38, 0.2], [0.1, 0.07, -1.39]]}, {"site": "O4", "mean": -2.1, "tensor": [[-2.66, -0.32, -0.86], [-0.24, -1.58, -0.43], [-0.86, -0.12, -2.07]]}]}, "ground_state": {"method": "r²SCAN+U", "program": "dft", "energy_above_hull_meV_per_atom": 0, "magnetic_order": "antiferromagnetic"}, "run_times": {"this_property": ["HSE06 single point (56 atoms, 9 k-points, spin-polarised): 2.0 min on 16 vCPUs (AMD EPYC).", "HSE06 DFPT permittivity and Born charges with their ground state (56 atoms, 9 k-points, further k-points of its own for the field's response, spin-polarised): 24 min on 32 vCPUs (AMD EPYC).", "Together these used 13 vCPU-hours."]}}